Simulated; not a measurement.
{"formula": "RbSbF6", "space_group": "R-3", "property": "effective masses", "method": {"name": "r²SCAN without spin–orbit coupling or phonons, as the bare bands' conductivity masses, averaged over each edge's carriers at 300 K", "program": "Our DFT code and BoltzTraP2 26.3.1", "known_error": "We have no test on bands as narrow as its holes', whose masses depend strongly on the functional, and whose real carriers often hop as small polarons, while in our tests the electrons' masses of 12 semiconductors were 8% off HSE06's."}, "notes": ["A carrier's mass is the harmonic mean over directions.", "The distance to the next band is the least at one k-point, among the states within 0.1 eV of the edge.", "Coordinates of k are in the reciprocal axes of the conventional cell.", "The remaining notes are on the crystal's structure and ground state.", "The gap of a halide in r²SCAN is typically 25 to 35% too narrow, by our tests."], "structure": {"cell": {"a": 7.616, "c": 7.703}, "sites": [["Rb", "3a", 0, 0, 0], ["Sb", "3b", 0, 0, 0.5], ["F", "18f", 0.0585, 0.2236, 0.6454]], "relaxed_in": "r²SCAN", "starting_structure": "a calculated one from the Materials Project"}, "values": {"electron_mass_mₑ": 0.87, "electron_masses_by_direction_mₑ": {"in the ab plane": 0.86, "along c": 0.89}, "electron_density_of_states_mass_mₑ": 0.84, "effective_density_of_conduction_states_at_300_K_per_cm3": 1.9e+19, "conduction_bottom_at": "Γ", "distance_to_the_next_conduction_band_eV": 4.97, "hole_mass_mₑ": 27, "hole_masses_by_direction_mₑ": {"in the ab plane": 23, "along c": 42}, "hole_density_of_states_mass_mₑ": 39, "effective_density_of_valence_states_at_300_K_per_cm3": 6.2e+21, "valence_top_at": "zone-boundary point k = (0.5, 0, 0.5)", "distance_to_the_next_valence_band_eV": 0.0}, "ground_state": {"method": "r²SCAN", "program": "our DFT code", "energy_above_hull_meV_per_atom": 0, "magnetic_order": "none"}, "repeats": [{"of": "a calculation of effective masses", "report": ["Carrier masses, on the structure that our DFT code relaxed, by BoltzTraP2 on VASP's bands in r²SCAN without spin–orbit coupling, whose gap is 6.26 eV. They are averaged over the carriers in all of a band edge's valleys at 300 K, with one relaxation time. Below, k is in the reciprocal axes of the conventional cell.", "Electrons, whose edge lies at Γ: 0.86 mₑ in the ab plane and 0.89 along c, with a harmonic mean of 0.87. Their density-of-states mass, with all bands and valleys, is 0.85 mₑ. At the edge's own wavevector, the next band lies 5.19 eV higher. Among the states within 0.1 eV of the edge, that vertical distance falls to about 4.97 eV.", "Holes, whose edge lies at the zone-boundary point k = (0.5, 0, 0.5): 23.4 mₑ in the ab plane and 42.0 along c, with a harmonic mean of 27.5. Their band comes within 0.02 eV of that edge at Γ, where the gap counts as direct. Their density-of-states mass, with all bands and valleys, is 39.4 mₑ. At the edge's own wavevector, the next band lies 0.09 eV lower. Among the states within 0.1 eV of the edge, that vertical distance falls to zero.", "Each run chooses its own uniform k-mesh, which here has 432 points, so part of any difference from another run may be the mesh's."], "run_times": {"this_calculation": ["BoltzTraP2, band interpolation and Boltzmann transport (8 atoms, 6 bands, 430 irreducible k-points): 8 s on 4 vCPUs (Intel Xeon)."]}}], "notes_on_the_results": {"notes": ["The valence band comes within 0.02 eV of its top at Γ too."]}, "run_times": {"this_property": ["Our DFT code, r²SCAN single point with band energies, 2 runs (8 atoms, 81 k-points): 6 s (bands at 89 k-points) and 9 s (bands at 78 k-points) on 4 vCPUs (AMD EPYC).", "Our DFT code, r²SCAN single point with band energies, 3 runs (8 atoms, 81 k-points): from 6 s (bands at 291 k-points) to 8 s (bands at 320 k-points) on 16 vCPUs (AMD EPYC), summing to 22 s.", "BoltzTraP2, band interpolation and Boltzmann transport (8 atoms, 6 bands, 430 irreducible k-points): 8 s on 4 vCPUs (Intel Xeon).", "Together these used 7.4 vCPU-minutes."]}}